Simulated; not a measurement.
{"formula": "Au2PtAl", "space_group": "P4mm", "property": "Bader charges", "method": {"name": "r²SCAN, with Bader's analysis of the density", "program": "our DFT code", "known_error": "In our tests on over 100 crystals, our DFT code's and VASP's mean charges of an element differed by 0.01 e in the median, and by about 0.3 e at most, in perchlorates, where our DFT code's match a calculation with all the electrons."}, "notes": ["Sites are numbered by element in the order of the structure's list, and are given only where an element's atoms differ by 0.05 e or more.", "A Bader charge is not an oxidation state: in a salt it's usually smaller, and in an alloy it also counts how the atoms share the space.", "Our own script averages the atoms' charges, and gives any maximum of the density on a bond between two like atoms of a non-metal or metalloid to those atoms.", "Electrons between the atoms, as in an electride, count as an atom's unless the density has a maximum there.", "The values leave out spin–orbit coupling."], "structure": {"cell": {"a": 2.94, "c": 7.42}, "sites": [["Au", "1a", 0, 0, 0], ["Au", "1b", 0.5, 0.5, 0.2839], ["Pt", "1a", 0, 0, 0.5637], ["Al", "1b", 0.5, 0.5, 0.7628]], "relaxed_in": "r²SCAN", "starting_structure": "a calculated one from the Alexandria database"}, "values": {"mean_charges_e": {"Au": -0.43, "Pt": -1.32, "Al": 2.19}, "charges_of_unlike_sites_e": {"Au1": -0.81, "Au2": -0.06}, "mean_basin_volumes_Å3": {"Au": 19.2, "Pt": 20.8, "Al": 4.9}}, "ground_state": {"method": "r²SCAN", "program": "our DFT code", "energy_above_hull_meV_per_atom": 114, "magnetic_order": "none"}, "notes_on_the_results": {"notes": ["The remaining notes are on the crystal's structure and ground state.", "The crystal's relaxation began in space group Pmm2 with 4 atoms in the primitive cell, and ended within 0.03 Å of the higher symmetry of space group P4mm."]}, "run_times": {"this_property": ["Our DFT code, r²SCAN single point with Bader charges (4 atoms, 3,072 k-points): 60 s on 4 vCPUs (Intel Xeon)."]}}